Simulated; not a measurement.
{"formula": "LaSn3", "space_group": "P6_3/mmc", "property": "orbital make-up of the electronic states", "method": {"name": "r²SCAN, with Löwdin's projections of the states", "program": "our DFT code", "known_error": "In our tests on 61 crystals, our DFT code and VASP agreed within 0.05 eV on a centre and 1 point on a share nine times in ten, but another choice of orbitals often changes a share by 10 to 60% of itself, and typically moves a centre by 0.1 eV, or by 0.3 for an early metal's d and 0.7 for a metal's p."}, "notes": ["Our DFT code projects the states on free atoms' orbitals, made orthogonal by Löwdin's method, and our own script averages over energy, so counts and shares are approximate.", "A shell's centre is the mean energy of the middle 80% of its filled states, over all its element's atoms, and its marks are the means around their 10% and 90% points. Its count includes its share of the bonds, so a formally empty shell has one too.", "Energies are from the Fermi level, and states are counted down to −12 eV, or −17 for La 5d, Sn 5s and Sn 5p. A shell may have gaps between its marks, so its centre is a mean and needn't be a level. Weight in a distant band can pull a mark far out, and the centre too.", "Densities of states are of both spins, and are converged to about 5%, except beside narrow peaks and in dips. Those at the Fermi level are averaged over about 0.1 eV, so beside a steep edge they take in its tail.", "The rest of the states lies in shells that aren't named, such as most elements' outer s, or in no orbital, as between the atoms. Most metals' empty p shells aren't projected on, so their neighbours' counts and shares take in part of that weight.", "The d shell of La is wide enough to take in part of the neighbours' states, so its weight in the filled states and at the Fermi level can be too high.", "The f shell of La is empty in the free atom, so its count is mixed in from other states, and its weight in the filled states and at the Fermi level depends much on the projection.", "These states are calculated without spin–orbit coupling, which would split Sn 5p.", "The remaining notes are on the crystal's structure and ground state.", "r²SCAN puts grey tin, the reference for Sn, about 0.1 eV per atom too far below white tin, the metal (against the real difference in Mehl et al., arXiv:2010.07168). So a metal's formation energy can be about 0.1 eV too high for each Sn atom, as our fit to measured intermetallics also finds, with a wide scatter. That changes its energy above the hull only where elemental Sn is a competing phase."], "caution": "The crystal's structure or ground state is in some doubt; see the notes after the results.", "structure": {"cell": {"a": 6.804, "c": 5.612}, "sites": [["La", "2c", "1/3", "2/3", 0.25], ["Sn", "6h", 0.8481, 0.6962, 0.25]], "relaxed_in": "r²SCAN", "starting_structure": "a calculated one from the Alexandria database"}, "values": {"filled_shells": {"La 5d": {"electrons_per_atom": 2.2, "centre_eV": -2.67, "lower_mark_eV": -7.2, "upper_mark_eV": -0.4}, "La 4f": {"electrons_per_atom": 0.2, "centre_eV": -1.13, "lower_mark_eV": -4.2, "upper_mark_eV": -0.1}, "Sn 5s": {"electrons_per_atom": 1.5, "centre_eV": -7.0, "lower_mark_eV": -9.9, "upper_mark_eV": -2.6}, "Sn 5p": {"electrons_per_atom": 2.4, "centre_eV": -2.88, "lower_mark_eV": -7.5, "upper_mark_eV": -0.6}}, "states_at_the_fermi_level_per_eV_per_atom": 0.54, "mean_states_per_eV_per_atom_in_ranges_from_the_fermi_level": {"−1.5 to 0 eV": 0.49, "−0.3 to 0 eV": 0.58, "0 to 0.3 eV": 0.55, "0 to 1.5 eV": 0.67}, "shares_at_the_fermi_level_percent": {"Sn 5p": 50, "La 5d": 30, "La 4f": 9, "Sn 5s": 8, "the rest": 3}, "states_at_the_fermi_level_per_eV_per_atom_of_its_element": {"La 5d": 0.64, "La 4f": 0.18, "Sn 5s": 0.059, "Sn 5p": 0.36}}, "ground_state": {"method": "r²SCAN", "program": "our DFT code", "energy_above_hull_meV_per_atom": 51, "magnetic_order": "none"}, "notes_on_the_results": {"notes": ["Within 1.5 eV of the Fermi level the density of states, per eV and atom and averaged over about 0.1 eV, is highest (1.05) at the upper end of that range. Within 1.5 eV of the Fermi level it is lowest (0.30) at −0.90 eV.", "The remaining notes are on the crystal's structure and ground state.", "Another structure of this formula, a measured one (COD 5910073) in space group Pm-3m, lies 48 meV per atom below the crystal."]}, "run_times": {"this_property": ["Our DFT code, r²SCAN single point with density of states (8 atoms, 252 k-points, 1,452-point k-mesh for the density of states): 1.8 min on 4 vCPUs (Intel Xeon)."]}}